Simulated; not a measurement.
{"formula": "Mg3Cr2Si3O12", "space_group": "Ia-3d", "property": "electronic permittivity and Born charges", "method": {"name": "HSE06 perturbation theory, with the ions held, on the structure from r²SCAN+U (U = 1 eV on Cr), in its magnetic order", "program": "dft", "known_error": "In our tests of HSE06 on 15 magnetic insulators, beside four in which it gave no value or didn't finish, the electronic permittivity was typically 6% from the measured one, and no crystal's mean error was much over 10%, except in two compounds of Eu, whose values were 20 and 51% too high."}, "notes": ["The indices and the reflectance, at normal incidence, hold well below the gap and above the vibrations, and the polarisability is by Clausius and Mossotti's relation.", "Tensors have x along a and y in the plane of a and b, and a Born tensor is that of the atom at its site's listed position, with a row for each direction of the field.", "The structure's stability wasn't tested in HSE06.", "The remaining notes are on the crystal's structure and ground state.", "In our tests on oxides, the gap in r²SCAN with a U missed measured ones by 0.5 eV on average, and was about as often too wide as too narrow.", "r²SCAN+U can choose the wrong magnetic order, or give one to a crystal that really has none."], "caution": "The crystal's structure or ground state is in some doubt; see the notes after the results.", "values": {"electronic_permittivity": 3.32, "refractive_index": 1.82, "principal_refractive_indices": [1.823, 1.823, 1.823], "birefringence": 0.0, "reflectance_below_the_gap": 0.085, "electronic_polarisability_Å3_per_formula_unit": 20.4, "electronic_permittivity_tensor": [[3.32, 0, 0], [0, 3.32, 0], [0, 0, 3.32]], "born_charges_e": [{"site": "Mg", "mean": 2.29, "tensor": [[2.3, 0, 0], [0, 2.29, 0.15], [0, 0.15, 2.29]]}, {"site": "Cr", "mean": 3.2, "tensor": [[3.2, -0.27, -0.12], [-0.12, 3.2, -0.27], [-0.27, -0.12, 3.2]]}, {"site": "Si", "mean": 3.39, "tensor": [[3.58, 0, 0], [0, 3.3, -0.44], [0, 0.44, 3.3]]}, {"site": "O", "mean": -1.95, "tensor": [[-1.75, 0.05, -0.46], [0.11, -1.54, -0.07], [-0.57, 0.1, -2.57]]}]}, "structure": {"cell": {"a": 11.609}, "sites": [["Mg", "24c", 0.125, 0, 0.25], ["Cr", "16a", 0, 0, 0], ["Si", "24d", 0.375, 0, 0.25], ["O", "96h", 0.0338, 0.0541, 0.657]], "relaxed_in": "r²SCAN+U (U = 1 eV on Cr)", "starting_structure": "a calculated one from the Materials Project"}, "ground_state": {"method": "r²SCAN+U", "program": "dft", "energy_above_hull_meV_per_atom": 49, "magnetic_order": "antiferromagnetic", "kind_of_order_is_decided_in_this_method": false}, "notes_on_the_results": {"notes": ["The remaining notes are on the crystal's structure and ground state.", "The magnetic order is undecided, since the lowest states are too close to rank with confidence.", "The gap depends on the order: in r²SCAN+U and on the same k-points, another state, with a net moment of 1.5 μB per formula unit, has a gap that is 0.15 eV narrower."]}, "run_times": {"this_property": ["HSE06 single point (80 atoms, 2×2×2 k-mesh, spin-polarised): 92 s on 16 vCPUs (AMD EPYC).", "HSE06 DFPT permittivity and Born charges with their ground state (80 atoms, 2×2×2 k-mesh, spin-polarised): 22 min on 32 vCPUs (AMD EPYC).", "Together these used 12 vCPU-hours."]}}